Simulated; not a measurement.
{"formula": "Ca2CoIrO6", "space_group": "P2_1/c", "property": "Bader charges", "method": {"name": "r²SCAN+U (U = 2.3 eV on Co), with Bader's analysis of the density", "program": "our DFT code", "known_error": "In our tests on over 100 crystals, our DFT code's and VASP's mean charges of an element differed by 0.01 e in the median, and by about 0.3 e at most, in perchlorates, where our DFT code's match a calculation with all the electrons."}, "notes": ["A Bader charge is not an oxidation state: in a salt it's usually smaller, and in an alloy it also counts how the atoms share the space.", "Our own script averages the atoms' charges, and gives any maximum of the density on a bond between two like atoms of a non-metal or metalloid to those atoms.", "The values leave out spin–orbit coupling.", "The remaining notes are on the crystal's structure and ground state.", "With spin–orbit coupling a gap in r²SCAN+U is usually too narrow, so it needn't be nearer the real one than the gap without.", "The magnetic orders were compared without spin–orbit coupling, which is strong on Ir, and can change which is lowest.", "r²SCAN+U can choose the wrong magnetic order, or give one to a crystal that really has none."], "caution": "The crystal's structure or ground state is in some doubt; see the notes after the results.", "structure": {"cell": {"a": 5.358, "b": 5.574, "c": 9.347, "beta": 124.7}, "sites": [["Ca", "4e", 0.2328, 0.0605, 0.7482], ["Co", "2a", 0, 0, 0], ["Ir", "2d", 0.5, 0, 0.5], ["O", "4e", 0.1616, 0.1919, 0.4542], ["O", "4e", 0.2612, 0.7111, 0.4482], ["O", "4e", 0.3517, 0.0298, 0.2575]], "relaxed_in": "r²SCAN+U (U = 2.3 eV on Co)", "starting_structure": "a calculated one from the Materials Project"}, "values": {"mean_charges_e": {"Ca": 1.61, "Co": 1.48, "Ir": 2.22, "O": -1.15}, "mean_basin_volumes_Å3": {"Ca": 11.2, "Co": 8.6, "Ir": 10.5, "O": 12.2}}, "ground_state": {"method": "r²SCAN+U", "program": "our DFT code", "energy_above_hull_meV_per_atom": 7, "magnetic_order": "antiferromagnetic"}, "notes_on_the_results": {"notes": ["The remaining notes are on the crystal's structure and ground state.", "In its magnetic order, a distortion shifts atoms by up to 0.02 Å, which is averaged out in the structure that is given.", "The ground state's band edges weren't searched for again with spin–orbit coupling, so its gap with that may be too wide.", "The crystal has moments on Ir, which has no U, and in our tests on such compounds the gap in r²SCAN+U was typically a third of HSE06's."]}, "run_times": {"this_property": ["Our DFT code, r²SCAN+U single point with Bader charges (40 atoms, 96 k-points, spin-polarised): 4.3 min on 16 vCPUs (AMD EPYC)."]}}